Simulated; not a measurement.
{"formula": "HoIr2", "space_group": "Fd-3m", "property": "surface energy and work function", "of": {"face": "(1 0 0)", "termination": "half a plane of Ir, with Ho at 0.94 Å beneath it as cut"}, "method": {"name": "r²SCAN on a slab", "program": "our DFT code", "known_error": "In our r²SCAN tests, work functions were 0.2 eV too low on average and up to 0.7 (37 faces of 16 crystals), and five elements' mean surface energies within 21% of measurement; compounds' are untested."}, "notes": ["The surface stress is rough: in our test on one face of a metal, it went from 0.8 to 1.9 N/m with the mesh and the thickness.", "The cut leaves half of one plane on each side, and a face that ends in a whole plane can have very different values.", "The cut breaks 35.5 Ho–Ir (3.11 Å), 14.2 Ir–Ir (2.65 Å) and 7.1 Ho–Ho (3.25 Å) bonds per nm², for the two new faces together.", "The slab is bare and stoichiometric. A learned potential (PET-OMat) chose its cut and starting positions, from which r²SCAN relaxed it. A reconstruction may have been missed, and no other thickness was tried.", "The values leave out spin–orbit coupling.", "The remaining notes are on the crystal's structure and ground state.", "Ho is calculated as trivalent, with its 4f electrons held in the core, so their moment and levels are left out. Its PAW file is pslibrary's, regenerated with an added f projector that was set by agreement with VASP.", "The ground state's values with spin–orbit coupling are our DFT code's without it, plus the changes that VASP finds in r²SCAN, since our DFT code can't add it with our PAW files that hold 4f electrons in the core."], "values": {"surface_energy_J_per_m2": 2.22, "work_function_eV": 4.04, "tensile_surface_stress_averaged_over_directions_N_per_m": 2.5, "outer_atoms_move_out_from_slab_middle_A": {"Ir": -0.18}}, "structure": {"origin_choice": 2, "cell": {"a": 7.507}, "sites": [["Ho", "8a", 0.125, 0.125, 0.125], ["Ir", "16d", 0.5, 0.5, 0.5]], "relaxed_in": "r²SCAN", "starting_structure": "a measured one from the Crystallography Open Database", "slab": {"atoms": 48, "thickness_A": 15.0, "surface_cell": {"a": 5.31, "b": 10.62, "gamma": 90.0}}}, "ground_state": {"method": "r²SCAN", "program": "our DFT code", "energy_above_hull_meV_per_atom": 0, "magnetic_order_without_4f_moments": "none"}, "notes_on_the_results": {"notes": ["Another cut of this face gives 2.26 J/m², as the mean of its two sides.", "Another cut of this face gives 2.15 J/m².", "The remaining notes are on the crystal's structure and ground state.", "Spin–orbit coupling takes the ground state's density of states at the Fermi level from 0.52 to 0.64 per eV per atom."]}, "run_times": {"this_property": ["The learned potential PET-OMat, first guess at the structure, which DFT may not use (6 atoms): 10 s on 4 vCPUs (Intel Xeon).", "The learned potential PET-OMat, screening and relaxations of candidate slabs, 3 runs (at most 112 atoms): from 31 s (1 face) to 99 s (7 faces) on 16 vCPUs (AMD EPYC), summing to 3.0 min.", "Our DFT code, r²SCAN relaxation in a fixed cell, 8 runs (cell with vacuum): from 27 s (48 atoms, 25 k-points, 6 steps) to 3.7 min (48 atoms, 28 k-points, 5 steps) on 16 vCPUs, summing to 13 min.", "Our DFT code, r²SCAN single point, 12 runs: from 42 s (24 atoms, 121 k-points, cell with vacuum) to 4.1 min (48 atoms, 66 k-points, cell with vacuum) on 16 vCPUs, summing to 24 min.", "Our DFT code, r²SCAN single point, 3 runs (6 atoms): from 58 s (1,815 k-points) to 1.8 min (1,914 k-points) on 4 vCPUs (Intel Xeon), summing to 3.9 min.", "Together these used 11 vCPU-hours.", "These runs were for 8 cuts of its faces together."]}}